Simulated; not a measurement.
{"formula": "Fe2(OH)3Cl", "space_group": "C2/m", "property": "electronic permittivity and Born charges", "method": {"name": "HSE06 perturbation theory, with the ions held, on the structure from r²SCAN+U (U = 2.5 eV on Fe), in its magnetic order", "program": "dft", "known_error": "In our tests of HSE06 on 15 magnetic insulators, beside four in which it gave no value or didn't finish, the electronic permittivity was typically 6% from the measured one, and no crystal's mean error was much over 10%, except in two compounds of Eu, whose values were 20 and 51% too high, but no tested crystal was molecular or hydrogen-bonded."}, "notes": ["The indices and the reflectance, at normal incidence, hold well below the gap and above the vibrations, and the polarisability is by Clausius and Mossotti's relation. A single permittivity is a mean over directions, and the single index and the reflectance follow from the mean electronic permittivity. The principal indices are listed lowest first, and the birefringence is their spread.", "Tensors have x along a and y in the plane of a and b, and a Born tensor is that of the atom at its site's listed position, with a row for each direction of the field. An element's sites are numbered in the structure's order.", "The remaining notes are on the crystal's structure and ground state.", "In our tests on oxides, the gap in r²SCAN with a U missed measured ones by 0.5 eV on average, and was about as often too wide as too narrow.", "r²SCAN+U can choose the wrong magnetic order, or give one to a crystal that really has none.", "With a U, an order of the d orbitals can distort a crystal far more than it really does."], "caution": "Some of these results are doubtful; see the notes after them.", "structure": {"cell": {"a": 10.452, "b": 7.084, "c": 6.349, "beta": 119.04}, "sites": [["Fe", "2a", 0, 0, 0], ["Fe", "2c", 0, 0, 0.5], ["Fe", "4e", 0.25, 0.25, 0], ["O", "4i", 0.2275, 0, 0.1694], ["O", "8j", 0.0328, 0.1988, 0.7652], ["H", "4i", 0.2683, 0, 0.3423], ["H", "8j", 0.0342, 0.3035, 0.2747], ["Cl", "4i", 0.2888, 0, 0.7265]], "relaxed_in": "r²SCAN+U (U = 2.5 eV on Fe)", "starting_structure": "a calculated one from the Materials Cloud three-dimensional crystals database, as copied in the data set Massive Atomic Diversity"}, "values": {"electronic_permittivity": 2.99, "refractive_index": 1.73, "principal_refractive_indices": [1.716, 1.72, 1.752], "birefringence": 0.037, "reflectance_below_the_gap": 0.071, "electronic_polarisability_Å3_per_formula_unit": 9.79, "electronic_permittivity_tensor": [[3.06, 0, -0.04], [0, 2.94, 0], [-0.04, 0, 2.97]], "born_charges_e": [{"site": "Fe1", "mean": 2.04, "tensor": [[2.54, 0, -0.11], [0, 1.73, 0], [-0.07, 0, 1.86]]}, {"site": "Fe2", "mean": 2.19, "tensor": [[1.86, 0, -0.04], [0, 1.88, 0], [-0.03, 0, 2.84]]}, {"site": "Fe3", "mean": 2.18, "tensor": [[2.2, 0.37, 0.21], [0.36, 2.37, 0.26], [0.22, 0.27, 1.98]]}, {"site": "O1", "mean": -1.46, "tensor": [[-1.54, 0, 0.09], [0, -1.52, 0], [-0.01, 0, -1.32]]}, {"site": "O2", "mean": -1.5, "tensor": [[-1.54, -0.01, -0.1], [-0.08, -1.39, -0.14], [-0.06, -0.18, -1.57]]}, {"site": "H1", "mean": 0.43, "tensor": [[0.36, 0, -0.18], [0, 0.27, 0], [-0.15, 0, 0.67]]}, {"site": "H2", "mean": 0.46, "tensor": [[0.6, 0.28, 0.03], [0.22, 0.48, 0.01], [0.01, -0.01, 0.29]]}, {"site": "Cl", "mean": -1.19, "tensor": [[-1.36, 0, 0.09], [0, -1.1, 0], [0.09, 0, -1.13]]}]}, "ground_state": {"method": "r²SCAN+U", "program": "dft", "energy_above_hull_meV_per_atom": 0, "magnetic_order": "ferrimagnetic"}, "notes_on_the_results": {"notes": ["The structure's stability wasn't tested in HSE06. In r²SCAN+U a vibration at Γ is imaginary, at 85i cm⁻¹.", "The remaining notes are on the crystal's structure and ground state.", "The crystal's relaxation began in space group R-3m with 18 atoms in the primitive cell, and didn't keep that symmetry.", "Its opposed Fe moments are equal, as in an antiferromagnet, and it counts as ferrimagnetic only because no symmetry relates their sites."]}, "run_times": {"this_property": ["HSE06 single point (18 atoms, 24 k-points, spin-polarised): 2.8 min on 16 vCPUs (Intel Xeon).", "HSE06 DFPT permittivity and Born charges with their ground state (18 atoms, 24 k-points, further k-points of its own for the field's response, spin-polarised): 2.9 min on 32 vCPUs (Intel Xeon).", "Together these used 2.3 vCPU-hours."]}}